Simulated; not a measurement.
{"formula": "MgCd7O8", "space_group": "P3m1", "property": "point defect", "of": {"defect": "Mg vacancy"}, "method": {"name": "HSE06 supercell at one k-point, with the atoms held where r²SCAN left them after a search in PBEsol, and corrected for its size", "program": "VASP 6.6.1, with our DFT code for the band gap and the permittivities, and pydefect 0.10.1 for the correction", "known_error": "This sort of defect wasn't checked systematically, but donors' levels deeper than 0.1 eV were 0.3 eV from measured ones on average, and anion vacancies' 0.5 eV; it binds localised holes less deeply than our study in r²SCAN, by up to 2 eV in the widest gaps."}, "notes": ["Charges from +4 to −2 were calculated, in a supercell of 96 atoms whose images lie 11.2 Å apart. There, at one mean-value k-point, away from Γ, VASP relaxed 42 defect structures with PBEsol, and then, with r²SCAN, the best at each charge that the defect held. A relaxation stops, often at its first step in the second functional, once it is predicted to gain under 4 meV more in the first or 8 meV in the second, and that gain is counted. One that runs out of steps may have up to 50 meV left. The size correction (after Kumagai and Oba) uses a static permittivity of 9.7 to 11.0 by axis, from our DFT code's perturbation theory with r²SCAN. That functional gives this crystal a direct gap of only 0.51 eV, so the permittivity is a rough one, from a coarse k-mesh that avoids the points of high symmetry.", "The remaining notes are on the crystal's structure and ground state.", "The gap of an oxide of Zn, Cd, In or tetravalent Sn in r²SCAN is often half the real one."], "caution": "Some of these results are doubtful; see the notes after them.", "values": {"stable_charges": null, "transition_levels": null}, "structure": {"cell": {"a": 7.184, "c": 5.597}, "sites": [["Mg", "1a", 0, 0, 0], ["Cd", "1b", "1/3", "2/3", 0.4919], ["Cd", "3d", 0.5026, 0.4974, 0.9916], ["Cd", "3d", 0.8376, 0.1624, 0.498], ["O", "1a", 0, 0, 0.3512], ["O", "1b", "1/3", "2/3", 0.8873], ["O", "3d", 0.5019, 0.4981, 0.3877], ["O", "3d", 0.8464, 0.1536, 0.8947]], "relaxed_in": "r²SCAN", "starting_structure": "a calculated one, made by putting other elements into a structure from the Materials Project or the Crystallography Open Database and relaxing it with the learned potential PET-OMat"}, "ground_state": {"method": "r²SCAN", "program": "our DFT code", "energy_above_hull_meV_per_atom": 89, "magnetic_order": "none"}, "notes_on_the_results": {"notes": ["VASP then ran HSE06 on eight of the defect's structures and on the perfect cell, with the atoms held. Those are the states that were stable in r²SCAN or might become so, and the hybrid hasn't tested any other charge. The valence-band top is the perfect cell's highest level, moved by r²SCAN's step from its k-point to the true top, and the gap of 1.5 eV is HSE06's by our DFT code.", "Its levels in HSE06 aren't settled, since not every run finished soundly.", "Counting from the valence-band top, the study from r²SCAN's energies, in the same gap, has (+3/+2) at 0.06 eV; (+2/0) at 0.76 eV; (0/−1) unsettled at 0.80 eV; (−1/−2) at 1.12 eV. That study's energy at a charge of −1 isn't plain r²SCAN's, whose self-interaction tends to spread a carrier. The trapped hole's energy is taken from its orbital, as calculated in the same structure without that carrier.", "These further numbers aren't settled. By HSE06's own states, at +4, +3, +2, +1, 0, −1 and −2, (+2/−1) lies 0.58 eV below the conduction-band bottom, and (−1/−2) lies 0.34 eV below the conduction-band bottom."]}, "run_times": {"this_property": ["Our DFT code, r²SCAN single point (16 atoms, 48 k-points): 10 s on 4 vCPUs (Intel Xeon).", "Our DFT code, HSE06 single point (16 atoms, 80 k-points): 66 s on 16 vCPUs (AMD EPYC).", "Our DFT code, r²SCAN single point with band energies (16 atoms, 96 k-points, bands at 4 k-points): 20 s on 4 vCPUs (AMD EPYC).", "Our DFT code, r²SCAN DFPT permittivity and Born charges with their ground state (16 atoms, 36 k-points): 3.5 min on 16 vCPUs (AMD EPYC).", "Our DFT code, r²SCAN DFPT Γ-point phonons with their ground state (16 atoms, 36 k-points): 27 min on 16 vCPUs (AMD EPYC).", "pydefect, finite-size charge corrections, 54 runs: 2 to 5 s each on 4 vCPUs, summing to 2.2 min.", "Its runs, timed or not, include those on the perfect crystal, and the semilocal search for the defect's structures."]}}